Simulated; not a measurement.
{"material": "amorphous SiO₂/largely crystalline HfO₂ with an oxide layer of 50% Be and 50% Mg", "family": "dipole layers between amorphous silica and largely crystalline hafnia", "design": {"dopant": "Mg", "codopant": "Be", "share": 50}, "added_cations_1e14_per_cm2": {"Be": 3.63, "Mg": 3.63}, "method": "Learned potentials made this structure. NEP89 quenched the two films, and PET-MAD relaxed them, and then, with every mass set to 25 u, melted the middle of the stack at 5000 K, held it at 3200 K for 4.5 ps, cooled it to 1400 K in 9 ps and then to 100 K, and relaxed it. r²SCAN at 500 eV (PAW, Γ point, dipole correction) then relaxed it for up to 12 steps, towards 0.12 eV/Å. Atoms tagged 0 stayed where the potentials put them, and those tagged 2 moved as one body. The undoped stacks' and crystalline oxides' values were calculated beforehand in the DFT code, with the same PAW files. A threshold shift is the vacuum step of a blank, which is the same stack with a layer of HfO₂, less this stack's.", "check_against_measurements": "This method missed its check: for six elements, differences between mean shifts were 0.32 V off, where 0.25 was allowed and predicting no change gives 0.44. That supports a large change's direction, and not its size. The other quantities are unchecked. No measured shift was compared for Be.", "limits": "There is no silicon channel, gate metal or fixed charge, and the layer was put at the interface by hand. The potentials have no explicit long-range electrostatics. PET-MAD's energies favour large dipoles more than r²SCAN's do, so it probably exaggerates differences between layers. The slab's free faces can set its gap. The melt's height is fixed by an assumed volume for each oxide, which the added thickness mostly repeats.", "note": "This is one small glass. Its step scatters from glass to glass by 0.6 to 1.2 V, depending on the layer, so only the mean of many is a prediction. A state's shares are as the DFT code divides it among the atoms, and another division would give other shares.", "zero_of_the_shifts": "The blank only adds HfO₂ to HfO₂, which should shift nothing, yet its vacuum step lies 0.26 ± 0.05 V from that of the stack with no layer, for an unknown cause. So the zero of these shifts is unsure by about that much, and those from the blank were mostly more negative than the measured ones. This layer's mean shift is negative from the blank and positive from the stack with no layer, so the calculation doesn't show which way it moves a threshold.", "threshold_shift_of_all_cells_V": {"mean": -0.134, "standard_error": 0.073, "cells": 125, "mean_from_the_stack_with_no_layer": 0.137}, "r2SCAN": {"vacuum_step_hafnia_less_silica_eV": -1.971, "slab_gap_eV": 3.653, "highest_filled_state_shares": {"O": 0.93, "Si": 0.04, "Hf": 0.01, "Be": 0.02, "Mg": 0.0}, "lowest_empty_state_shares": {"O": 0.4, "Si": 0.0, "Hf": 0.58, "Be": 0.02, "Mg": 0.0}, "threshold_shift_V": 0.141, "largest_force_left_eV_per_angstrom": 0.117, "dopants": {"Be": {"effective_coordination_number": 3.03, "oxygen_bond_angstrom": 1.562, "share_of_its_oxygens_on_Si": 0.69, "share_of_its_oxygens_on_Hf": 0.46}, "Mg": {"effective_coordination_number": 3.84, "oxygen_bond_angstrom": 1.998, "share_of_its_oxygens_on_Si": 0.57, "share_of_its_oxygens_on_Hf": 0.64}}, "Si_O_Si_bridges": 40, "oxygens_on_one_Si": 16, "O_O_bonds": 0}, "structure_from_the_learned_potentials": {"cell_angstrom": [10.5, 10.5, 28.0], "elements": "O O Si O O Si O O O O Si Si O Si O O Si Si Si O Si O O O Si Si O O O O Si Si O O O O Si O O O O O Si O Si Si O Si O O O O Si O O O O O O O O Si O Si Si Si O O Si O O O O O Hf O O O O O O Hf Hf Hf Hf O Hf Hf O O O O O O O Hf O Hf O O O O O O Hf O Hf Hf O O Hf O Hf O O O O O Hf Hf Hf O O Hf O O O Hf O O O Hf Hf O O Hf O O O O Hf Hf O O Be Mg O Mg Mg O O Mg O O O O Be O Be Be", "tags": "1001110011011110011100101001010001101000000101000011000101100111111101012112212121111221111122222121122112221122212211111111222211122122121122221111111111111111", "positions_angstrom": [[0.594, 8.283, 10.49], [4.109, 6.675, 7.487], [1.584, 4.051, 8.011], [9.372, 9.353, 12.137], [6.861, 5.765, 11.395], [1.726, 2.668, 10.602], [2.352, 7.379, 5.734], [8.678, 5.124, 7.628], [2.817, 2.402, 11.804], [8.936, 3.643, 9.729], [1.629, 8.667, 6.455], [8.27, 5.716, 12.382], [9.409, 6.792, 12.002], [1.983, 8.284, 9.647], [6.959, 8.207, 12.078], [1.655, 8.47, 8.081], [7.398, 9.168, 8.544], [1.811, 1.333, 15.154], [7.83, 9.544, 11.636], [0.724, 2.57, 15.294], [3.836, 0.393, 6.312], [2.869, 3.189, 7.543], [3.181, 2.21, 14.942], [0.127, 3.354, 7.846], [3.478, 6.249, 11.376], [7.943, 5.652, 6.264], [7.91, 9.407, 5.444], [1.143, 7.958, 13.04], [6.96, 10.434, 7.624], [2.814, 6.963, 10.06], [5.672, 6.67, 7.907], [6.789, 10.482, 6.003], [5.194, 10.15, 5.762], [2.95, 9.548, 9.937], [4.564, 7.307, 12.041], [5.534, 3.272, 6.669], [10.411, 8.11, 11.959], [0.074, 8.82, 5.967], [6.182, 8.06, 8.603], [6.534, 6.389, 6.576], [7.602, 4.289, 5.391], [2.514, 9.981, 6.06], [3.943, 3.288, 6.313], [4.502, 1.007, 10.397], [9.007, 8.393, 6.17], [8.116, 7.148, 15.041], [3.984, 0.674, 7.918], [2.973, 6.073, 6.481], [8.116, 2.613, 7.294], [3.692, 1.853, 5.559], [1.992, 1.422, 9.569], [1.792, 4.024, 9.666], [9.042, 3.619, 8.142], [3.614, 4.779, 5.659], [7.008, 1.477, 5.358], [4.391, 4.992, 10.905], [8.846, 6.849, 5.617], [2.396, 5.727, 12.406], [8.189, 1.92, 11.614], [8.65, 8.45, 7.768], [5.913, 5.393, 8.875], [3.335, 0.524, 9.39], [6.895, 0.06, 12.447], [9.216, 3.04, 11.213], [4.15, 1.436, 11.921], [5.874, 4.727, 10.351], [8.934, 4.279, 12.268], [6.358, 3.26, 10.427], [7.038, 2.917, 6.128], [7.794, 9.647, 10.014], [1.665, 5.462, 7.233], [5.404, 2.245, 12.562], [0.369, 6.055, 22.635], [9.422, 0.8, 17.075], [2.278, 4.451, 18.534], [8.009, 7.797, 20.626], [5.289, 0.801, 20.822], [1.348, 2.566, 18.499], [8.053, 2.545, 22.581], [5.884, 3.273, 15.508], [0.364, 2.556, 22.64], [4.997, 2.971, 17.235], [2.783, 0.897, 18.516], [0.617, 6.542, 16.403], [2.86, 7.857, 18.469], [0.362, 9.558, 22.642], [6.761, 4.296, 22.208], [8.121, 7.8, 18.301], [1.478, 9.699, 18.896], [4.654, 7.562, 17.363], [7.543, 6.65, 16.504], [6.662, 2.318, 18.299], [8.009, 4.294, 20.623], [8.053, 9.542, 22.587], [5.288, 4.301, 20.818], [1.511, 7.807, 22.213], [0.038, 0.803, 20.824], [5.084, 9.583, 16.684], [2.759, 7.812, 20.626], [3.891, 5.972, 19.024], [7.66, 5.88, 13.948], [8.009, 0.793, 20.628], [5.288, 7.804, 20.82], [1.741, 5.91, 14.884], [5.792, 9.391, 13.666], [0.036, 7.806, 20.826], [4.173, 2.552, 21.107], [6.76, 7.797, 22.211], [4.217, 8.87, 14.95], [3.436, 4.275, 16.92], [1.509, 0.806, 22.216], [8.058, 6.041, 22.581], [9.424, 2.55, 21.11], [9.131, 2.575, 18.983], [5.612, 2.549, 22.635], [2.804, 9.558, 22.586], [1.43, 0.133, 14.233], [4.343, 0.969, 17.124], [7.769, 4.179, 18.55], [0.284, 9.691, 17.402], [10.319, 2.746, 17.109], [4.0, 9.629, 18.845], [3.864, 2.65, 19.026], [7.95, 0.742, 18.484], [2.76, 4.304, 20.622], [2.81, 6.056, 22.576], [2.807, 2.559, 22.584], [9.426, 6.05, 21.109], [1.737, 8.266, 16.722], [9.707, 6.972, 14.985], [1.46, 6.354, 18.441], [9.422, 9.553, 21.113], [6.758, 0.796, 22.213], [6.876, 9.541, 17.817], [5.616, 6.05, 22.632], [4.176, 6.053, 21.104], [8.728, 5.978, 18.957], [0.038, 4.301, 20.824], [9.181, 9.572, 19.003], [5.995, 4.884, 17.792], [1.514, 4.304, 22.211], [4.172, 9.553, 21.111], [5.611, 9.549, 22.639], [2.759, 0.81, 20.629], [6.022, 7.123, 11.714], [2.256, 4.04, 15.272], [9.751, 7.953, 17.268], [5.127, 1.84, 14.45], [7.189, 4.673, 15.622], [0.272, 2.601, 11.303], [7.286, 8.45, 14.681], [2.64, 9.302, 13.713], [5.97, 0.193, 15.191], [8.63, 3.884, 16.762], [0.761, 4.559, 16.991], [1.678, 0.668, 16.728], [6.693, 2.271, 11.569], [4.043, 0.087, 12.871], [1.673, 6.492, 13.464], [4.94, 6.097, 17.868]]}, "structure_after_r2SCAN": {"cell_angstrom": [10.5, 10.5, 28.0], "elements": "O O Si O O Si O O O O Si Si O Si O O Si Si Si O Si O O O Si Si O O O O Si Si O O O O Si O O O O O Si O Si Si O Si O O O O Si O O O O O O O O Si O Si Si Si O O Si O O O O O Hf O O O O O O Hf Hf Hf Hf O Hf Hf O O O O O O O Hf O Hf O O O O O O Hf O Hf Hf O O Hf O Hf O O O O O Hf Hf Hf O O Hf O O O Hf O O O Hf Hf O O Hf O O O O Hf Hf O O Be Mg O Mg Mg O O Mg O O O O Be O Be Be", "tags": "1001110011011110011100101001010001101000000101000011000101100111111101012112212121111221111122222121122112221122212211111111222211122122121122221111111111111111", "positions_angstrom": [[0.502, 8.745, 10.42], [4.109, 6.675, 7.487], [1.584, 4.051, 8.011], [9.246, 9.788, 12.138], [6.816, 6.142, 11.313], [1.646, 2.835, 10.592], [2.352, 7.379, 5.734], [8.678, 5.124, 7.628], [2.763, 2.726, 11.763], [8.87, 3.569, 9.725], [1.629, 8.667, 6.455], [8.236, 6.146, 12.255], [9.326, 7.261, 11.873], [1.924, 8.491, 9.665], [6.82, 8.603, 12.099], [1.655, 8.47, 8.081], [7.398, 9.168, 8.544], [1.521, 2.011, 14.935], [7.715, 9.871, 11.565], [0.502, 3.312, 15.084], [3.836, 0.393, 6.312], [2.869, 3.189, 7.543], [2.915, 2.809, 14.682], [0.127, 3.354, 7.846], [3.437, 6.49, 11.492], [7.943, 5.652, 6.264], [7.91, 9.407, 5.444], [1.071, 8.406, 12.927], [6.96, 10.434, 7.624], [2.601, 7.144, 10.252], [5.672, 6.67, 7.907], [6.789, 10.482, 6.003], [5.194, 10.15, 5.762], [2.978, 9.695, 9.906], [4.5, 7.592, 12.078], [5.534, 3.272, 6.669], [10.31, 8.577, 11.877], [0.074, 8.82, 5.967], [6.182, 8.06, 8.603], [6.534, 6.389, 6.576], [7.602, 4.289, 5.391], [2.514, 9.981, 6.06], [3.943, 3.288, 6.313], [4.436, 1.336, 10.329], [9.007, 8.393, 6.17], [7.914, 7.704, 14.886], [3.984, 0.674, 7.918], [2.973, 6.073, 6.481], [8.116, 2.613, 7.294], [3.692, 1.853, 5.559], [1.913, 1.538, 9.608], [1.77, 4.156, 9.64], [9.042, 3.619, 8.142], [3.614, 4.779, 5.659], [7.008, 1.477, 5.358], [4.37, 5.267, 10.967], [8.846, 6.849, 5.617], [2.439, 5.994, 12.661], [8.224, 2.342, 12.065], [8.65, 8.45, 7.768], [5.913, 5.393, 8.875], [3.3, 0.691, 9.379], [6.684, 0.494, 12.096], [9.18, 3.328, 11.304], [4.063, 1.752, 11.853], [5.858, 4.924, 10.427], [9.002, 4.771, 12.102], [6.394, 3.495, 10.684], [7.038, 2.917, 6.128], [7.824, 9.731, 9.965], [1.665, 5.462, 7.233], [5.265, 2.497, 12.626], [-0.004, 6.789, 22.453], [9.111, 1.497, 16.887], [1.916, 5.14, 18.343], [7.636, 8.53, 20.444], [4.916, 1.535, 20.639], [1.027, 3.239, 18.312], [7.681, 3.279, 22.399], [5.523, 3.968, 15.376], [-0.009, 3.289, 22.458], [4.698, 3.735, 17.145], [2.46, 1.624, 18.313], [0.315, 7.224, 16.29], [2.546, 8.576, 18.293], [-0.011, 10.292, 22.459], [6.388, 5.03, 22.026], [7.818, 8.525, 18.113], [1.158, 10.429, 18.704], [4.43, 8.282, 17.282], [7.342, 7.168, 16.333], [6.361, 3.045, 18.159], [7.636, 5.028, 20.441], [7.68, 10.276, 22.404], [4.915, 5.035, 20.636], [1.138, 8.54, 22.03], [-0.334, 1.537, 20.642], [4.808, 10.271, 16.566], [2.386, 8.546, 20.443], [3.546, 6.674, 18.843], [7.56, 6.383, 13.793], [7.636, 1.527, 20.446], [4.915, 8.538, 20.638], [1.512, 6.555, 14.887], [5.558, 9.908, 13.545], [-0.336, 8.54, 20.643], [3.8, 3.286, 20.925], [6.387, 8.531, 22.029], [4.015, 9.42, 14.853], [3.052, 4.911, 16.718], [1.136, 1.54, 22.033], [7.685, 6.774, 22.399], [9.052, 3.284, 20.928], [8.824, 3.296, 18.801], [5.239, 3.283, 22.453], [2.432, 10.291, 22.404], [1.156, 0.748, 14.084], [4.063, 1.704, 16.919], [7.513, 4.92, 18.328], [-0.02, 10.406, 17.201], [10.045, 3.42, 16.875], [3.677, 10.365, 18.66], [3.514, 3.373, 18.855], [7.655, 1.481, 18.302], [2.387, 5.038, 20.44], [2.437, 6.79, 22.394], [2.434, 3.293, 22.402], [9.054, 6.784, 20.927], [1.453, 8.982, 16.551], [9.505, 7.638, 14.791], [1.156, 7.094, 18.286], [9.05, 10.287, 20.93], [6.385, 1.53, 22.03], [6.586, 10.252, 17.647], [5.243, 6.784, 22.45], [3.804, 6.787, 20.922], [8.441, 6.717, 18.791], [-0.334, 5.035, 20.642], [8.86, 10.288, 18.824], [5.67, 5.595, 17.712], [1.141, 5.038, 22.028], [3.799, 10.287, 20.929], [5.238, 10.283, 22.457], [2.386, 1.544, 20.447], [5.949, 7.459, 11.719], [2.208, 4.709, 14.807], [9.422, 8.689, 17.05], [4.843, 2.416, 14.481], [6.949, 5.226, 15.35], [0.234, 2.856, 11.358], [7.058, 9.007, 14.602], [2.377, 9.857, 13.688], [5.752, 0.756, 15.029], [8.292, 4.458, 16.536], [0.269, 5.295, 17.002], [1.363, 1.395, 16.53], [6.701, 2.363, 11.793], [3.821, 0.361, 12.69], [1.593, 7.002, 13.441], [4.652, 6.815, 17.757]]}, "run_times": ["melt and quench of 2 cells with the learned potential PET-MAD, 64 runs (160 atoms): 2,148 to 7,943 s each on 4 vCPUs (AMD EPYC, Intel Xeon).", "r²SCAN relaxation, 126 runs (160 atoms): 101 to 791 s each on 16 vCPUs (AMD EPYC, Intel Xeon).", "HSE06 single point, 4 runs (160 atoms): 426 to 880 s each on 16 vCPUs (AMD EPYC, Intel Xeon)."]}